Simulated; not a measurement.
{"formula": "RbAgCu2Br4", "space_group": "I222", "property": "electric field gradients and quadrupole couplings", "method": {"name": "r²SCAN+rVV10", "program": "dft", "known_error": "In our tests on 74 crystals, 83 quadrupole couplings of various elements lay typically 10% from the measured ones, and within 25% four times in five, though small ones can be far off."}, "notes": ["The gradients are for atoms at rest. Vzz is the tensor's principal value of largest size. A coupling is the size of eQVzz/h, for the isotope's tabulated quadrupole moment Q (Stone, IAEA, INDC(NDS)-0833, 2021).", "The remaining notes are on the crystal's structure and ground state.", "r²SCAN binds monovalent Cu in halides too weakly against divalent Cu and the metal, by 0.3 to 0.5 eV for each Cu atom in our tests against measurement. So it makes the real CuCl, CuBr and CuI unstable, and halides with less Cu too stable.", "r²SCAN+rVV10 puts Cu's and Ag's filled d levels too high, so such a compound's gap is typically 1 to 2 eV too narrow, and can close."], "caution": "Some of these results are doubtful; see the notes after them.", "structure": {"cell": {"a": 6.954, "b": 8.008, "c": 8.215}, "sites": [["Rb", "2a", 0, 0, 0], ["Ag", "2c", 0, 0, 0.5], ["Cu", "4j", 0, 0.5, 0.1548], ["Br", "8k", 0.2496, 0.3193, 0.8178]], "relaxed_in": "r²SCAN+rVV10", "starting_structure": "a calculated one from the Alexandria database"}, "values": {"sites": {"Rb": {"Vzz_1e21_V_per_m2": 1.31, "asymmetry": 0.31, "isotope": "87Rb", "quadrupole_coupling_size_MHz": 4.24, "highest_NQR_line_MHz": 2.15}, "Ag": {"Vzz_1e21_V_per_m2": -2.45, "asymmetry": 0.09}, "Cu": {"Vzz_1e21_V_per_m2": -7.03, "asymmetry": 0.17, "Vzz_axis": "towards a neighbouring Br", "isotope": "63Cu", "quadrupole_coupling_size_MHz": 37.4, "highest_NQR_line_MHz": 18.8}, "Br": {"Vzz_1e21_V_per_m2": 16.4, "asymmetry": 0.97, "isotope": "79Br", "quadrupole_coupling_size_MHz": 122, "highest_NQR_line_MHz": 70.0}}}, "ground_state": {"method": "r²SCAN+rVV10", "program": "dft", "energy_above_hull_meV_per_atom": 45, "magnetic_order": "none"}, "notes_on_the_results": {"notes": ["By Löwdin's projections, Cu's d orbitals hold 9.83 electrons, and dxy + dx²−y² − (dxz + dyz)/2 − dz² is +0.13, with z along the axis of Vzz. These counts move charge from anions to cations, so they compare only between sites with like neighbours, and to about 0.03 electron. A positive imbalance makes Vzz more positive, but uneven p orbitals, which aren't counted, often outweigh it.", "Where the asymmetry is near 1, Vzz's sign and axis say little."]}, "run_times": {"this_property": ["r²SCAN+rVV10 single point with electric field gradients (8 atoms, 192 k-points): 34 s on 4 vCPUs (Intel Xeon).", "r²SCAN+rVV10 single point (8 atoms, 192 k-points): 45 s on 4 vCPUs (Intel Xeon).", "Together these used 5.3 vCPU-minutes."]}}